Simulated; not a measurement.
{"material": "monolayer MoSSe (Se side down) on Bi(0001)", "family": "contacts to monolayer semiconductors", "design": {"channel": "Se-down-MoSSe", "contact": "Bi", "face": null}, "system": "monolayer MoSSe (Se side down) on Bi(0001)", "channel": "MoSSe (Se side down)", "contact": "Bi", "contact_structure": "arsenic type", "contact_face": "(0001)", "method": "One unstrained sheet on a slab of the contact, relaxed in r²SCAN+rVV10 by our DFT code, with 0.1 eV of Gaussian smearing, from a structure that the learned potential PET-MAD had chosen and relaxed. The free sheet's HSE06 band edges, with spin–orbit shifts from r²SCAN in VASP, are placed by the electrostatic potential at the sheet's innermost atoms. The values are the cells' weighted mean.", "check_against_measurements": {"summary": "Against published spectra of 18 monolayers on clean conductors (such as those of Bruix et al.), hole barriers were 0.20 eV off (root mean square, and 0.64 at worst), and the change from one channel to another 0.13 eV off, while three monolayer transistors' electron barriers (Xing et al. and Liu et al.) were 0.16 to 0.63 eV under the calculated ones. The change from one contact to another is much less sure: in those spectra it was 0.23 eV off, no better than predicting no change (0.20), and in devices, mostly of thicker flakes that were calculated as one sheet, it was 0.34 eV off against 0.42, a gain that rests on one laboratory's series, with only 5 of 14 large calculated changes measured at half their size or more. One more measured contact gave no result, as its relaxation didn't settle. A later comparison, with one spectrum each of MoSSe, WSSe, PtTe₂, phosphorene, arsenene and PbI₂ (such as that of Sakano et al.), was worse: their hole barriers were 0.38 eV off (0.73 for phosphorene), and a change of channel 0.41 eV, against 0.73 for predicting none. Beyond those, only the dichalcogenides of Mo and W, PtSe₂, InSe and GaSe were compared. The other properties, the metallic compounds and most of the other contacts weren't.", "properties": {"electron barrier": {"bar": "missed, with an error of 0.23 eV in a change of contact in spectra, against 0.20 for predicting no change, though it met the bar in devices and, over all the spectra, for a change of channel", "least_change_taken_as_resolved": "0.45 eV"}, "hole barrier": {"bar": "missed, with an error of 0.23 eV in a change of contact in spectra, against 0.20 for predicting no change, though it met the bar in devices and, over all the spectra, for a change of channel", "least_change_taken_as_resolved": "0.45 eV"}}, "failed": {"a barrier's change between two contacts, against spectra": "an error in a change of 0.23 eV, against a bar of 0.40 and 0.20 for predicting no change, though it beat that against devices"}}, "limits": "This is an ideal, clean and static contact to an undoped sheet, unlike a metal that is evaporated straight onto one. The free sheet's edges are moved rigidly, which leaves out the contact's screening of the gap and the mixing of their states. Barriers read from transistors can be far lower. Only pure Fe, Co and Ni have spin, and no charge density wave is looked for, though a contact's free top layer can relax into one. The sheet can shift one thin slab's work function by up to about 0.3 eV.", "notes": ["its edges are moved with the potential at its middle, so once carriers enter a band that lies on one side, the barriers can be off by about 0.3 eV"], "definitions": "The electron barrier is the sheet's conduction edge less the Fermi level, and the hole barrier the Fermi level less its valence edge. The spacing is between the two facing planes of atoms. The work of separation parts the two without letting either relax.", "free_sheet": {"structure": "Janus 2H", "lattice_A": [3.237, 3.237], "ionisation_energy_eV": 5.588, "electron_affinity_eV": 3.641}, "values": {"electron_barrier_eV": 0.327, "hole_barrier_eV": 1.62, "work_function_of_slab_underside_eV": 3.92, "vacuum_level_change_on_adding_sheet_eV": 0.79, "rigid_work_of_separation_J_per_m2": 0.281, "spacing_between_outer_planes_A": 3.418}, "cells": [{"contact_thickness": "6 planes", "contact_strains": [-0.0241, -0.0241], "area_A2": 117.94, "weight": 0.5, "values": {"electron_barrier_eV": 0.317, "hole_barrier_eV": 1.63, "work_function_of_slab_underside_eV": 3.906, "vacuum_level_change_on_adding_sheet_eV": 0.794, "rigid_work_of_separation_J_per_m2": 0.28, "spacing_between_outer_planes_A": 3.421}, "largest_force_eV_per_A": 0.025, "structure_from_learned_potential": {"cell_A": [[-3.237, 11.212, 0.0], [-8.092, -8.409, 0.0], [0.0, 0.0, 30.992]], "symbols": ["Mo", "S", "Se", "Mo", "S", "Se", "Mo", "S", "Se", "Mo", "S", "Se", "Mo", "S", "Se", "Mo", "S", "Se", "Mo", "S", "Se", "Mo", "S", "Se", "Mo", "S", "Se", "Mo", "S", "Se", "Mo", "S", "Se", "Mo", "S", "Se", "Mo", "S", "Se", "Bi", "Bi", "Bi", "Bi", "Bi", "Bi", "Bi", "Bi", "Bi", "Bi", "Bi", "Bi", "Bi", "Bi", "Bi", "Bi", "Bi", "Bi", "Bi", "Bi", "Bi", "Bi", "Bi", "Bi", "Bi", "Bi", "Bi", "Bi", "Bi", "Bi", "Bi", "Bi", "Bi", "Bi", "Bi", "Bi", "Bi", "Bi", "Bi", "Bi", "Bi", "Bi"], "positions_A": [[-11.551, -1.938, 22.423], [-11.559, -0.073, 23.956], [-11.539, -0.064, 20.74], [-13.17, 0.864, 22.421], [-13.161, 2.726, 23.962], [-13.176, 2.739, 20.75], [-14.786, 3.665, 22.449], [-14.778, 5.538, 23.974], [-14.798, 5.527, 20.763], [-9.934, 0.867, 22.442], [-9.94, 2.737, 23.97], [-9.915, 2.733, 20.759], [-11.549, 3.668, 22.427], [-11.55, 5.537, 23.955], [-11.55, 5.535, 20.741], [-13.169, 6.47, 22.428], [-13.177, 8.337, 23.959], [-13.164, 8.342, 20.747], [-8.313, 3.671, 22.45], [-8.314, 5.549, 23.962], [-8.307, 5.526, 20.75], [-9.932, 6.472, 22.424], [-9.936, 8.333, 23.965], [-9.934, 8.352, 20.75], [-11.552, 9.274, 22.44], [-11.564, 11.136, 23.984], [-11.537, 11.156, 20.778], [-5.073, 3.668, 22.452], [-5.076, 5.547, 23.962], [-5.075, 5.52, 20.744], [-6.693, 6.471, 22.424], [-6.69, 8.336, 23.957], [-6.704, 8.342, 20.74], [-8.315, 9.27, 22.44], [-8.307, 11.132, 23.987], [-8.325, 11.151, 20.784], [-9.933, 12.076, 22.475], [-9.932, 13.956, 23.992], [-9.926, 13.934, 20.79], [-0.011, 0.002, 17.28], [-2.534, 3.613, 17.271], [-4.378, -0.411, 17.265], [-6.248, -4.407, 17.269], [-5.094, 7.208, 17.295], [-6.954, 3.22, 17.269], [-8.803, -0.82, 17.272], [-6.712, 0.665, 15.635], [-9.265, 4.269, 15.608], [-3.021, 8.675, 15.63], [-4.857, 4.678, 15.632], [-8.552, -3.339, 15.599], [-2.313, 1.074, 15.613], [-4.159, -2.948, 15.62], [-9.016, 1.735, 12.998], [-8.323, -5.873, 12.998], [-2.081, -1.468, 12.998], [-7.167, 5.74, 12.998], [-2.774, 6.14, 12.998], [-4.624, 2.136, 12.998], [-6.473, -1.869, 12.998], [-4.393, -0.4, 11.339], [-6.936, 3.204, 11.339], [-8.785, -0.801, 11.339], [-2.543, 3.604, 11.339], [-6.242, -4.405, 11.339], [0.0, 0.0, 11.339], [-5.086, 7.208, 11.339], [-6.704, 0.667, 8.664], [-9.248, 4.271, 8.664], [-3.006, 8.676, 8.664], [-4.855, 4.672, 8.664], [-8.554, -3.337, 8.664], [-2.312, 1.068, 8.664], [-4.161, -2.936, 8.664], [-2.081, -1.468, 7.0], [-4.624, 2.136, 7.0], [-6.473, -1.869, 7.0], [-8.323, -5.873, 7.0], [-7.167, 5.74, 7.0], [-9.016, 1.735, 7.0], [-2.774, 6.14, 7.0]]}, "structure_after_dft": {"cell_A": [[-3.237, 11.212, 0.0], [-8.092, -8.409, 0.0], [0.0, 0.0, 30.992]], "symbols": ["Mo", "S", "Se", "Mo", "S", "Se", "Mo", "S", "Se", "Mo", "S", "Se", "Mo", "S", "Se", "Mo", "S", "Se", "Mo", "S", "Se", "Mo", "S", "Se", "Mo", "S", "Se", "Mo", "S", "Se", "Mo", "S", "Se", "Mo", "S", "Se", "Mo", "S", "Se", "Bi", "Bi", "Bi", "Bi", "Bi", "Bi", "Bi", "Bi", "Bi", "Bi", "Bi", "Bi", "Bi", "Bi", "Bi", "Bi", "Bi", "Bi", "Bi", "Bi", "Bi", "Bi", "Bi", "Bi", "Bi", "Bi", "Bi", "Bi", "Bi", "Bi", "Bi", "Bi", "Bi", "Bi", "Bi", "Bi", "Bi", "Bi", "Bi", "Bi", "Bi", "Bi"], "positions_A": [[-11.547, -1.937, 22.355], [-11.558, -0.074, 23.886], [-11.535, -0.062, 20.663], [-13.166, 0.862, 22.354], [-13.152, 2.726, 23.886], [-13.18, 2.737, 20.67], [-14.784, 3.664, 22.391], [-14.765, 5.539, 23.905], [-14.803, 5.524, 20.692], [-9.932, 0.867, 22.384], [-9.941, 2.741, 23.9], [-9.907, 2.731, 20.685], [-11.545, 3.669, 22.354], [-11.545, 5.538, 23.871], [-11.548, 5.535, 20.647], [-13.164, 6.47, 22.354], [-13.173, 8.333, 23.882], [-13.161, 8.345, 20.661], [-8.309, 3.672, 22.394], [-8.314, 5.555, 23.888], [-8.303, 5.521, 20.67], [-9.929, 6.471, 22.35], [-9.934, 8.328, 23.889], [-9.931, 8.357, 20.673], [-11.552, 9.274, 22.376], [-11.567, 11.13, 23.925], [-11.527, 11.164, 20.719], [-5.07, 3.667, 22.4], [-5.07, 5.553, 23.892], [-5.074, 5.515, 20.675], [-6.69, 6.473, 22.359], [-6.684, 8.336, 23.886], [-6.704, 8.344, 20.663], [-8.311, 9.272, 22.381], [-8.296, 11.128, 23.93], [-8.334, 11.157, 20.724], [-9.929, 12.077, 22.438], [-9.929, 13.963, 23.939], [-9.923, 13.926, 20.738], [-0.01, 0.014, 17.264], [-2.514, 3.612, 17.261], [-4.346, -0.425, 17.254], [-6.253, -4.411, 17.264], [-5.086, 7.214, 17.282], [-6.95, 3.243, 17.245], [-8.812, -0.84, 17.262], [-6.704, 0.659, 15.653], [-9.268, 4.28, 15.582], [-3.016, 8.685, 15.61], [-4.832, 4.685, 15.609], [-8.544, -3.346, 15.572], [-2.305, 1.08, 15.583], [-4.16, -2.963, 15.598], [-9.016, 1.735, 13.051], [-8.323, -5.873, 13.051], [-2.081, -1.468, 13.051], [-7.167, 5.74, 13.051], [-2.774, 6.14, 13.051], [-4.624, 2.136, 13.051], [-6.473, -1.869, 13.051], [-4.393, -0.4, 11.399], [-6.936, 3.204, 11.399], [-8.785, -0.801, 11.399], [-2.543, 3.604, 11.399], [-6.242, -4.405, 11.399], [0.0, 0.0, 11.399], [-5.086, 7.208, 11.399], [-6.704, 0.667, 8.827], [-9.248, 4.271, 8.827], [-3.006, 8.676, 8.827], [-4.855, 4.672, 8.827], [-8.554, -3.337, 8.827], [-2.312, 1.068, 8.827], [-4.161, -2.936, 8.827], [-2.081, -1.468, 7.171], [-4.624, 2.136, 7.171], [-6.473, -1.869, 7.171], [-8.323, -5.873, 7.171], [-7.167, 5.74, 7.171], [-9.016, 1.735, 7.171], [-2.774, 6.14, 7.171]]}}, {"contact_thickness": "8 planes", "contact_strains": [-0.0241, -0.0241], "area_A2": 117.94, "weight": 0.5, "values": {"electron_barrier_eV": 0.337, "hole_barrier_eV": 1.61, "work_function_of_slab_underside_eV": 3.934, "vacuum_level_change_on_adding_sheet_eV": 0.787, "rigid_work_of_separation_J_per_m2": 0.281, "spacing_between_outer_planes_A": 3.415}, "largest_force_eV_per_A": 0.026, "structure_from_learned_potential": {"cell_A": [[-3.237, 11.212, 0.0], [-8.092, -8.409, 0.0], [0.0, 0.0, 35.287]], "symbols": ["Mo", "S", "Se", "Mo", "S", "Se", "Mo", "S", "Se", "Mo", "S", "Se", "Mo", "S", "Se", "Mo", "S", "Se", "Mo", "S", "Se", "Mo", "S", "Se", "Mo", "S", "Se", "Mo", "S", "Se", "Mo", "S", "Se", "Mo", "S", "Se", "Mo", "S", "Se", "Bi", "Bi", "Bi", "Bi", "Bi", "Bi", "Bi", "Bi", "Bi", "Bi", "Bi", "Bi", "Bi", "Bi", "Bi", "Bi", "Bi", "Bi", "Bi", "Bi", "Bi", "Bi", "Bi", "Bi", "Bi", "Bi", "Bi", "Bi", "Bi", "Bi", "Bi", "Bi", "Bi", "Bi", "Bi", "Bi", "Bi", "Bi", "Bi", "Bi", "Bi", "Bi", "Bi", "Bi", "Bi", "Bi", "Bi", "Bi", "Bi", "Bi", "Bi", "Bi", "Bi", "Bi", "Bi", "Bi"], "positions_A": [[-14.282, -4.993, 26.723], [-14.289, -3.124, 28.252], [-14.28, -3.123, 25.04], [-15.902, -2.188, 26.716], [-15.91, -0.322, 28.248], [-15.891, -0.316, 25.031], [-17.52, 0.614, 26.711], [-17.512, 2.474, 28.254], [-17.529, 2.491, 25.039], [-12.666, -2.189, 26.729], [-12.679, -0.328, 28.274], [-12.651, -0.306, 25.068], [-14.285, 0.616, 26.733], [-14.292, 2.485, 28.262], [-14.266, 2.484, 25.052], [-15.902, 3.417, 26.72], [-15.899, 5.286, 28.248], [-15.902, 5.284, 25.033], [-11.048, 0.614, 26.768], [-11.049, 2.491, 28.287], [-11.039, 2.474, 25.086], [-12.664, 3.42, 26.745], [-12.667, 5.299, 28.256], [-12.657, 5.274, 25.043], [-14.283, 6.221, 26.716], [-14.286, 8.083, 28.255], [-14.283, 8.1, 25.04], [-7.808, 0.612, 26.744], [-7.8, 2.484, 28.27], [-7.822, 2.475, 25.061], [-9.425, 3.418, 26.751], [-9.427, 5.299, 28.258], [-9.426, 5.267, 25.043], [-11.045, 6.221, 26.719], [-11.042, 8.088, 28.248], [-11.054, 8.09, 25.032], [-12.666, 9.021, 26.731], [-12.658, 10.881, 28.279], [-12.675, 10.904, 25.076], [-0.026, 0.015, 21.561], [-2.553, 3.609, 21.56], [-4.398, -0.392, 21.574], [-6.25, -4.389, 21.589], [-5.106, 7.19, 21.558], [-6.922, 3.218, 21.569], [-8.778, -0.81, 21.561], [-6.708, 0.675, 19.915], [-9.251, 4.284, 19.933], [-3.015, 8.676, 19.92], [-4.857, 4.672, 19.884], [-8.553, -3.343, 19.909], [-2.33, 1.074, 19.896], [-4.177, -2.93, 19.917], [-9.016, 1.735, 17.301], [-8.323, -5.873, 17.301], [-2.081, -1.468, 17.301], [-7.167, 5.74, 17.301], [-2.774, 6.14, 17.301], [-4.624, 2.136, 17.301], [-6.473, -1.869, 17.301], [-4.393, -0.4, 15.642], [-6.936, 3.204, 15.642], [-8.785, -0.801, 15.642], [-2.543, 3.604, 15.642], [-6.242, -4.405, 15.642], [0.0, 0.0, 15.642], [-5.086, 7.208, 15.642], [-6.704, 0.667, 13.0], [-9.248, 4.271, 13.0], [-3.006, 8.676, 13.0], [-4.855, 4.672, 13.0], [-8.554, -3.337, 13.0], [-2.312, 1.068, 13.0], [-4.161, -2.936, 13.0], [-2.081, -1.468, 11.342], [-4.624, 2.136, 11.342], [-6.473, -1.869, 11.342], [-8.323, -5.873, 11.342], [-7.167, 5.74, 11.342], [-9.016, 1.735, 11.342], [-2.774, 6.14, 11.342], [-4.393, -0.4, 8.668], [-6.936, 3.204, 8.668], [-8.785, -0.801, 8.668], [-2.543, 3.604, 8.668], [-6.242, -4.405, 8.668], [0.0, 0.0, 8.668], [-5.086, 7.208, 8.668], [-3.006, 8.676, 7.0], [-2.312, 1.068, 7.0], [-4.161, -2.936, 7.0], [-9.248, 4.271, 7.0], [-4.855, 4.672, 7.0], [-6.704, 0.667, 7.0], [-8.554, -3.337, 7.0]]}, "structure_after_dft": {"cell_A": [[-3.237, 11.212, 0.0], [-8.092, -8.409, 0.0], [0.0, 0.0, 35.287]], "symbols": ["Mo", "S", "Se", "Mo", "S", "Se", "Mo", "S", "Se", "Mo", "S", "Se", "Mo", "S", "Se", "Mo", "S", "Se", "Mo", "S", "Se", "Mo", "S", "Se", "Mo", "S", "Se", "Mo", "S", "Se", "Mo", "S", "Se", "Mo", "S", "Se", "Mo", "S", "Se", "Bi", "Bi", "Bi", "Bi", "Bi", "Bi", "Bi", "Bi", "Bi", "Bi", "Bi", "Bi", "Bi", "Bi", "Bi", "Bi", "Bi", "Bi", "Bi", "Bi", "Bi", "Bi", "Bi", "Bi", "Bi", "Bi", "Bi", "Bi", "Bi", "Bi", "Bi", "Bi", "Bi", "Bi", "Bi", "Bi", "Bi", "Bi", "Bi", "Bi", "Bi", "Bi", "Bi", "Bi", "Bi", "Bi", "Bi", "Bi", "Bi", "Bi", "Bi", "Bi", "Bi", "Bi", "Bi", "Bi"], "positions_A": [[-14.279, -4.993, 26.608], [-14.284, -3.126, 28.131], [-14.278, -3.121, 24.911], [-15.898, -2.187, 26.606], [-15.907, -0.322, 28.133], [-15.889, -0.314, 24.91], [-17.516, 0.615, 26.602], [-17.502, 2.474, 28.139], [-17.533, 2.491, 24.918], [-12.664, -2.187, 26.619], [-12.684, -0.332, 28.169], [-12.643, -0.297, 24.96], [-14.283, 0.618, 26.628], [-14.293, 2.489, 28.149], [-14.259, 2.485, 24.934], [-15.899, 3.418, 26.605], [-15.894, 5.288, 28.122], [-15.901, 5.285, 24.901], [-11.046, 0.615, 26.685], [-11.046, 2.498, 28.192], [-11.034, 2.469, 24.993], [-12.66, 3.422, 26.646], [-12.666, 5.306, 28.14], [-12.652, 5.271, 24.923], [-14.28, 6.224, 26.599], [-14.286, 8.08, 28.136], [-14.281, 8.105, 24.916], [-7.804, 0.612, 26.645], [-7.787, 2.486, 28.162], [-7.828, 2.472, 24.951], [-9.421, 3.419, 26.66], [-9.421, 5.307, 28.148], [-9.426, 5.262, 24.931], [-11.042, 6.223, 26.612], [-11.036, 8.089, 28.134], [-11.054, 8.093, 24.914], [-12.664, 9.022, 26.627], [-12.65, 10.877, 28.178], [-12.682, 10.911, 24.975], [-0.019, 0.033, 21.494], [-2.556, 3.604, 21.52], [-4.398, -0.396, 21.528], [-6.243, -4.391, 21.536], [-5.111, 7.169, 21.523], [-6.9, 3.217, 21.518], [-8.749, -0.832, 21.514], [-6.698, 0.674, 19.856], [-9.225, 4.286, 19.87], [-3.007, 8.662, 19.902], [-4.843, 4.668, 19.824], [-8.554, -3.362, 19.849], [-2.338, 1.079, 19.84], [-4.167, -2.93, 19.864], [-9.016, 1.735, 17.314], [-8.323, -5.873, 17.314], [-2.081, -1.468, 17.314], [-7.167, 5.74, 17.314], [-2.774, 6.14, 17.314], [-4.624, 2.136, 17.314], [-6.473, -1.869, 17.314], [-4.393, -0.4, 15.658], [-6.936, 3.204, 15.658], [-8.785, -0.801, 15.658], [-2.543, 3.604, 15.658], [-6.242, -4.405, 15.658], [0.0, 0.0, 15.658], [-5.086, 7.208, 15.658], [-6.704, 0.667, 13.121], [-9.248, 4.271, 13.121], [-3.006, 8.676, 13.121], [-4.855, 4.672, 13.121], [-8.554, -3.337, 13.121], [-2.312, 1.068, 13.121], [-4.161, -2.936, 13.121], [-2.081, -1.468, 11.467], [-4.624, 2.136, 11.467], [-6.473, -1.869, 11.467], [-8.323, -5.873, 11.467], [-7.167, 5.74, 11.467], [-9.016, 1.735, 11.467], [-2.774, 6.14, 11.467], [-4.393, -0.4, 8.899], [-6.936, 3.204, 8.899], [-8.785, -0.801, 8.899], [-2.543, 3.604, 8.899], [-6.242, -4.405, 8.899], [0.0, 0.0, 8.899], [-5.086, 7.208, 8.899], [-3.006, 8.676, 7.242], [-2.312, 1.068, 7.242], [-4.161, -2.936, 7.242], [-9.248, 4.271, 7.242], [-4.855, 4.672, 7.242], [-6.704, 0.667, 7.242], [-8.554, -3.337, 7.242]]}}], "notes_on_the_results": {"notes": ["the sheet is polar, so its ionisation energy and affinity are those of the side that faces the contact; on the free sheet's far side the vacuum level differs from that side's by +0.74 eV, in r²SCAN"]}, "run_times": ["starting structure from the learned potential PET-MAD, 2 runs (81 to 95 atoms): 34 to 40 s each on 16 vCPUs (AMD EPYC).", "r²SCAN+rVV10 relaxation in our DFT code, 2 runs (81 to 95 atoms): 1,595 to 3,769 s each on 16 vCPUs (AMD EPYC, Intel Xeon).", "r²SCAN+rVV10 single point in our DFT code, 2 runs (81 to 95 atoms): 155 to 168 s each on 60 vCPUs (AMD EPYC).", "r²SCAN+rVV10 single points on the whole and its two parts in our DFT code, 2 runs (81 to 95 atoms): 181 to 689 s each on 16 vCPUs (AMD EPYC, Intel Xeon)."]}